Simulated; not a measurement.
{"material": "P-3m1 Ta₂C(10-10) on P6₃/mmc V₂AlC(10-10)", "family": "joints between two conductors", "design": {"substrate": "V2AlC", "film": "Ta2C", "fit": 1}, "method": "One abrupt interface between two stoichiometric slabs in vacuum, at 0 K, with the film strained to the substrate. Indices are on the axes of each space group's standard setting. Each crystal was relaxed beforehand in r²SCAN+rVV10 in VASP. The learned potential PET-MAD ranked its faces and endings, and with D3 chose the arrangement, and but for magnetic metals and some other magnets set the film's thinning and inner displacements and each slab's far face, which DFT holds as they are. r²SCAN+rVV10 in our DFT code (PAW, 480 eV, dipole correction) relaxed up to 6 Å on each side of the interface, and the same atoms of each slab alone, for up to three pairs of endings. The values are those of the pair with the highest work of separation less the cost of its two cuts, which is the potential's less what the bare slabs gain in DFT.", "check_against_measurements": {"summary": "The works were compared with published values for 30 pairs. The 6 pairs of solid elements, whose values rest on estimated surface energies, were 0.27 J/m² off (root mean square), but the 24 of a metal on a carbide, nitride or boride, mostly measured as liquid drops and then raised by 28% (the median by which the solid metals' calculated surface energies exceed their liquids' measured surface tensions), were 1.3 J/m² too high on average, and their differences hardly beat predicting none (1.15 against 1.26 J/m²). The work functions of 41 faces, nearly all of elements, were 0.31 eV off, and 0.11 eV too low on average. Works between other compounds, and the distance, are unchecked. About a fifth of the library was added after this comparison: most of its magnets, ordered alloys and semimetals, every crystal of over 24 atoms, and those with Pr, Nd or a noble gas.", "properties": {"work of separation": {"bar": "missed, with an error in a change of 1.18 J/m², against a bar of 0.45 and 1.44 for predicting no change", "least_change_taken_as_resolved": "1.45 J/m²"}, "contact potential": {"bar": "missed, with an error in a change of 0.41 eV, against a bar of 0.30 and 0.82 for predicting no change", "least_change_taken_as_resolved": "0.45 eV"}}}, "warnings": ["Nothing tests how far the two crystals would react in time, or whether this interface could be grown. Other faces, endings or oxygen contents can give very different values."], "substrate": {"formula": "V2AlC", "space_group": "P6_3/mmc", "lattice_lengths_A": [2.88, 2.88, 13.097], "face": "(10-10)", "cells_in_the_ending": 1, "outer_planes_before_relaxing": "Al, V₂ at 0.8 Å, C₂ at 1.7 Å, V₂Al at 2.5 Å", "on_the_relaxed_bare_face": "each element's outermost atom lies at a depth of 0.0 Å for Al, 0.9 Å for V and 1.4 Å for C", "bare_work_function_eV": 4.36}, "film": {"formula": "Ta2C", "space_group": "P-3m1", "lattice_lengths_A": [3.103, 3.103, 4.935], "face": "(10-10)", "cells_in_the_ending": 1, "outer_planes_before_relaxing": "C, Ta at 0.9 Å, Ta at 1.8 Å, C at 2.7 Å", "on_the_relaxed_bare_face": "each element's outermost atom lies at a depth of 0.0 Å for C and 0.7 Å for Ta", "note": "The lattice lengths are the unstrained crystal's, and the bare levels the strained film's.", "bare_work_function_eV": 5.32}, "fit": "5 cells of Ta₂C(10-10) on 2 of V₂AlC(10-10), with [1-21-3] along [1-210], in 75.4 Å² and 155 atoms; the film is strained by +1.2% and −2.6% in the plane and +0.6% along its normal", "values": {"work_of_separation_J_per_m2": 3.66, "shortest_distance_across_A": 1.93, "contact_potential_eV": 0.95}, "standard_errors": {"work_of_separation_J_per_m2": 0.19, "contact_potential_eV": 0.54, "shortest_distance_across_A": 0.12}, "definitions": {"work_of_separation_J_per_m2": "The energy to part the interface into two relaxed slabs, with the film still strained.", "shortest_distance_across_A": "The shortest distance between an atom of the substrate and one of the film.", "contact_potential_eV": "The film's work function less the substrate's, on the bare faces that join.", "standard_errors": "Rough allowances for tied endings, a field in a slab, charge in r²SCAN's bands or a semimetal's gap on the k-mesh. They aren't statistical, and leave out the method's own error."}, "search": ["the learned potential PET-MAD, with D3's dispersion, relaxed 30 placings of 3 pairs of endings, and has a work of separation of 3.73 J/m² for this one", "V₂AlC ends, before relaxing and in one cell of its face, in Al, V₂ at 0.8 Å, C₂ at 1.7 Å, V₂Al at 2.5 Å", "Ta₂C ends, before relaxing and in one cell of its face, in C, Ta at 0.9 Å, Ta at 1.8 Å, C at 2.7 Å"], "other_endings": ["in the same DFT with Ta₂C ending in Ta, Ta at 0.9 Å, C at 1.8 Å, Ta at 2.7 Å, which ranks 0.35 J/m² behind: contact potential −0.12 eV and work of separation 3.28 J/m², with a bare work function of 4.24 eV for Ta₂C and Ta–C nearest across (its joined cell's furthest atom, of Al, moved 1.01 Å)", "in the same DFT with Ta₂C ending in Ta, C at 0.9 Å, Ta at 1.8 Å, Ta at 2.7 Å, which ranks 0.68 J/m² behind: contact potential −0.57 eV and work of separation 2.75 J/m², with a bare work function of 3.79 eV for Ta₂C and C–Al nearest across (its joined cell's furthest atom, of Al, moved 1.47 Å; less sure, for a rearranged joined cell)", "another pair of endings ties with the first, in this ranking or in the potential's alone, so its values could have come first"], "bonding": "shortest distance across 1.93 Å (C–V, the film's atom first); contacts within 1.17 times their covalent radii and 0.7 Å of both atoms' shortest: C–V 8.0 per nm² at 1.93–2.08 Å, C–Al 4.0 per nm² at 2.01–2.08 Å, Ta–C 1.3 per nm² at 2.62 Å, Ta–Al 1.3 per nm² at 2.68 Å", "structure": {"cell_A": [[-5.759, 0.0, 0.0], [-2.88, -13.097, 0.0], [0.0, 0.0, 40.32]], "symbols": "Al V V C C V V Al V V Al C C V V Al V V Al C C V V Al V V Al C C V V Al V V Al C C V V Al Al V V C C V V Al V V Al C C V V Al V V Al C C V V Al V V Al C C V V Al V V Al C C V V Al Ta Ta C Ta Ta C Ta Ta C Ta Ta C Ta Ta C Ta Ta C Ta Ta C Ta Ta C Ta Ta C Ta Ta C Ta Ta C Ta Ta C Ta Ta C Ta Ta C Ta Ta C Ta Ta C Ta Ta C Ta Ta C Ta Ta C Ta Ta C Ta Ta C Ta Ta C Ta Ta C Ta Ta C Ta Ta C", "substrate_atoms": 80, "positions_from_the_learned_potential_A": [[-5.76, -3.28, 7.21], [-4.31, -5.45, 8.02], [-4.31, -1.11, 8.02], [-5.76, -12.97, 8.53], [-5.76, -6.68, 8.53], [-4.32, -7.67, 9.47], [-4.32, -11.98, 9.47], [-4.32, -3.28, 9.53], [-5.76, -5.44, 10.28], [-5.76, -1.11, 10.28], [-5.76, -9.82, 10.27], [-4.32, -13.05, 11.12], [-4.32, -6.59, 11.12], [-5.76, -7.69, 11.96], [-5.76, -11.95, 11.97], [-5.76, -3.28, 11.96], [-4.32, -5.43, 12.75], [-4.32, -1.11, 12.75], [-4.32, -9.82, 12.76], [-2.88, 0.0, 13.59], [-5.76, -6.55, 13.59], [-4.32, -7.67, 14.44], [-4.33, -11.98, 14.46], [-4.32, -3.27, 14.42], [-5.74, -5.41, 15.22], [-5.77, -1.13, 15.24], [-5.77, -9.83, 15.16], [-1.46, -0.05, 16.11], [-4.29, -6.48, 16.09], [-2.88, -7.64, 16.95], [-2.9, -12.01, 16.95], [-2.89, -3.27, 16.86], [-4.26, -5.35, 17.77], [-4.33, -1.16, 17.76], [-4.43, -9.85, 17.47], [-2.94, -0.2, 18.81], [-5.72, -6.35, 18.54], [-4.24, -7.2, 19.69], [-4.36, -12.05, 19.23], [-5.68, -9.91, 19.97], [-2.88, -3.28, 7.21], [-1.43, -5.45, 8.02], [-1.43, -1.11, 8.02], [-2.88, -12.97, 8.53], [-2.88, -6.68, 8.53], [-7.2, -7.67, 9.47], [-7.2, -11.98, 9.47], [-1.44, -3.28, 9.53], [-2.88, -5.44, 10.28], [-2.88, -1.11, 10.28], [-2.88, -9.82, 10.27], [-7.2, -13.05, 11.12], [-7.2, -6.59, 11.12], [-2.88, -7.69, 11.96], [-2.88, -11.95, 11.97], [-2.88, -3.28, 11.96], [-1.44, -5.43, 12.75], [-1.44, -1.11, 12.75], [-7.2, -9.82, 12.76], [-5.76, 0.0, 13.59], [-2.88, -6.55, 13.59], [-7.19, -7.67, 14.44], [-7.2, -11.99, 14.45], [-1.44, -3.27, 14.43], [-2.87, -5.41, 15.22], [-2.89, -1.13, 15.24], [-2.88, -9.83, 15.19], [-4.34, -0.05, 16.11], [-7.19, -6.52, 16.06], [-5.72, -7.61, 16.9], [-5.79, -12.06, 17.0], [-5.74, -3.26, 16.87], [-1.41, -5.35, 17.65], [-1.5, -1.2, 17.75], [-7.13, -9.8, 17.5], [-5.8, -0.19, 18.56], [-2.78, -6.38, 18.57], [-7.08, -7.54, 19.22], [-7.37, -12.3, 19.73], [-2.99, -9.66, 19.51], [-1.23, -3.39, 33.11], [-4.15, -3.36, 32.3], [-2.25, -2.73, 31.4], [-6.11, -2.11, 30.53], [-3.24, -2.09, 29.58], [-3.08, -4.06, 28.71], [-1.2, -3.42, 27.8], [-4.12, -3.4, 26.9], [-2.22, -2.75, 26.0], [-6.11, -2.12, 25.07], [-3.24, -2.07, 24.16], [-3.12, -4.04, 23.2], [-1.27, -3.35, 22.28], [-4.09, -3.5, 21.37], [-2.35, -2.71, 20.65], [-2.96, -6.01, 33.11], [-5.88, -5.98, 32.3], [-3.98, -5.35, 31.4], [-2.07, -4.72, 30.53], [-4.96, -4.7, 29.58], [-4.81, -6.68, 28.71], [-2.92, -6.04, 27.8], [-5.84, -6.02, 26.9], [-3.95, -5.37, 26.0], [-2.09, -4.71, 25.04], [-4.99, -4.66, 24.21], [-4.86, -6.65, 23.31], [-3.0, -6.03, 22.33], [-5.94, -5.99, 21.61], [-4.17, -5.42, 20.6], [-4.69, -8.63, 33.11], [-7.61, -8.6, 32.3], [-5.71, -7.97, 31.4], [-3.8, -7.34, 30.53], [-6.69, -7.32, 29.58], [-6.54, -9.3, 28.71], [-4.65, -8.66, 27.8], [-7.57, -8.64, 26.9], [-5.68, -7.99, 26.0], [-3.8, -7.34, 25.09], [-6.74, -7.3, 24.27], [-6.55, -9.31, 23.38], [-4.71, -8.63, 22.42], [-7.65, -8.6, 21.7], [-5.83, -7.99, 20.74], [-6.42, -11.25, 33.11], [-3.57, -11.21, 32.3], [-7.44, -10.59, 31.4], [-5.53, -9.96, 30.53], [-2.66, -9.94, 29.58], [-8.27, -11.92, 28.71], [-6.38, -11.28, 27.8], [-3.54, -11.26, 26.9], [-7.41, -10.61, 26.0], [-5.51, -9.98, 25.12], [-2.69, -9.95, 24.27], [-8.26, -11.95, 23.35], [-6.39, -11.28, 22.43], [-3.57, -11.16, 21.69], [-7.48, -10.56, 20.79], [-5.27, -0.77, 33.11], [-2.42, -0.74, 32.3], [-0.52, -0.11, 31.4], [-7.26, -12.58, 30.53], [-4.39, -12.56, 29.58], [-1.36, -1.44, 28.71], [-5.23, -0.8, 27.8], [-2.39, -0.79, 26.9], [-0.5, -0.14, 26.0], [-7.24, -12.62, 25.11], [-4.42, -12.61, 24.2], [-1.38, -1.44, 23.2], [-5.27, -0.75, 22.33], [-2.38, -0.76, 21.22], [-3.35, -13.02, 20.68]], "relaxed_positions_A": [[-5.76, -3.28, 7.21], [-4.31, -5.45, 8.02], [-4.31, -1.11, 8.02], [-5.76, -12.97, 8.53], [-5.76, -6.68, 8.53], [-4.32, -7.67, 9.47], [-4.32, -11.98, 9.47], [-4.32, -3.28, 9.53], [-5.76, -5.44, 10.28], [-5.76, -1.11, 10.28], [-5.76, -9.82, 10.27], [-4.32, -13.05, 11.12], [-4.32, -6.59, 11.12], [-5.76, -7.69, 11.96], [-5.76, -11.95, 11.97], [-5.76, -3.28, 11.96], [-4.32, -5.43, 12.75], [-4.32, -1.11, 12.75], [-4.32, -9.82, 12.76], [-2.88, 0.0, 13.59], [-5.76, -6.55, 13.59], [-4.31, -7.67, 14.43], [-4.33, -11.98, 14.46], [-4.32, -3.27, 14.44], [-5.73, -5.41, 15.23], [-5.78, -1.12, 15.25], [-5.78, -9.83, 15.18], [-1.46, -0.02, 16.11], [-4.28, -6.52, 16.08], [-2.86, -7.67, 16.93], [-2.88, -11.99, 16.95], [-2.88, -3.28, 16.93], [-4.24, -5.41, 17.76], [-4.33, -1.12, 17.77], [-4.43, -9.88, 17.5], [-2.95, -0.21, 18.84], [-5.69, -6.36, 18.56], [-4.19, -7.13, 19.84], [-4.36, -12.08, 19.27], [-5.68, -9.9, 20.11], [-2.88, -3.28, 7.21], [-1.43, -5.45, 8.02], [-1.43, -1.11, 8.02], [-2.88, -12.97, 8.53], [-2.88, -6.68, 8.53], [-7.2, -7.67, 9.47], [-7.2, -11.98, 9.47], [-1.44, -3.28, 9.53], [-2.88, -5.44, 10.28], [-2.88, -1.11, 10.28], [-2.88, -9.82, 10.27], [-7.2, -13.05, 11.12], [-7.2, -6.59, 11.12], [-2.88, -7.69, 11.96], [-2.88, -11.95, 11.97], [-2.88, -3.28, 11.96], [-1.44, -5.43, 12.75], [-1.44, -1.11, 12.75], [-7.2, -9.82, 12.76], [-5.76, 0.0, 13.59], [-2.88, -6.55, 13.59], [-7.19, -7.68, 14.45], [-7.2, -11.99, 14.45], [-1.43, -3.27, 14.45], [-2.86, -5.42, 15.23], [-2.89, -1.13, 15.24], [-2.87, -9.83, 15.21], [-4.34, -0.04, 16.09], [-7.18, -6.54, 16.08], [-5.71, -7.61, 16.9], [-5.81, -12.05, 16.99], [-5.74, -3.26, 16.97], [-1.39, -5.4, 17.68], [-1.5, -1.16, 17.74], [-7.09, -9.8, 17.58], [-5.8, -0.15, 18.55], [-2.77, -6.42, 18.58], [-7.05, -7.61, 19.22], [-7.41, -12.37, 19.86], [-2.99, -9.63, 19.56], [-1.28, -3.35, 33.23], [-4.19, -3.32, 32.41], [-2.3, -2.69, 31.52], [-6.15, -2.07, 30.65], [-3.28, -2.05, 29.7], [-3.13, -4.02, 28.82], [-1.24, -3.38, 27.92], [-4.16, -3.37, 27.02], [-2.27, -2.72, 26.11], [-6.15, -2.08, 25.18], [-3.28, -2.04, 24.26], [-3.14, -4.02, 23.35], [-1.29, -3.34, 22.37], [-4.11, -3.44, 21.52], [-2.37, -2.71, 20.76], [-3.0, -5.97, 33.23], [-5.92, -5.94, 32.41], [-4.02, -5.31, 31.52], [-2.12, -4.69, 30.65], [-5.01, -4.67, 29.7], [-4.86, -6.64, 28.82], [-2.97, -6.0, 27.92], [-5.89, -5.98, 27.02], [-4.0, -5.34, 26.11], [-2.12, -4.68, 25.17], [-5.03, -4.63, 24.32], [-4.89, -6.63, 23.44], [-3.02, -6.0, 22.48], [-5.95, -5.97, 21.75], [-4.21, -5.4, 20.72], [-4.73, -8.59, 33.23], [-7.65, -8.56, 32.41], [-5.75, -7.93, 31.52], [-3.85, -7.3, 30.65], [-6.74, -7.28, 29.7], [-6.58, -9.26, 28.82], [-4.7, -8.62, 27.92], [-7.62, -8.6, 27.02], [-5.72, -7.95, 26.11], [-3.84, -7.3, 25.21], [-6.77, -7.28, 24.37], [-6.59, -9.27, 23.48], [-4.73, -8.61, 22.52], [-7.68, -8.57, 21.76], [-5.84, -7.94, 20.8], [-6.46, -11.21, 33.23], [-3.62, -11.18, 32.41], [-7.48, -10.55, 31.52], [-5.57, -9.92, 30.65], [-2.7, -9.9, 29.7], [-8.31, -11.88, 28.82], [-6.42, -11.24, 27.92], [-3.58, -11.22, 27.02], [-7.45, -10.57, 26.11], [-5.56, -9.94, 25.23], [-2.73, -9.91, 24.37], [-8.31, -11.91, 23.46], [-6.43, -11.24, 22.53], [-3.61, -11.14, 21.76], [-7.51, -10.56, 20.83], [-5.31, -0.73, 33.23], [-2.47, -0.7, 32.41], [-0.57, -0.07, 31.52], [-7.3, -12.54, 30.65], [-4.43, -12.52, 29.7], [-1.4, -1.4, 28.82], [-5.27, -0.76, 27.92], [-2.43, -0.75, 27.02], [-0.54, -0.1, 26.11], [-7.3, -12.57, 25.22], [-4.46, -12.56, 24.3], [-1.41, -1.4, 23.33], [-5.28, -0.73, 22.43], [-2.4, -0.75, 21.34], [-3.38, -13.04, 20.77]], "largest_force_eV_per_A": 0.044}, "run_times": ["structure search with the learned potential PET-MAD and D3 (155 atoms): 235 s on 16 vCPUs (Intel Xeon).", "r²SCAN+rVV10 relaxation of a slab in our DFT code, 7 runs (75 to 155 atoms): 83 to 599 s each on 16 vCPUs (AMD EPYC).", "r²SCAN+rVV10 single point of a slab in our DFT code, 3 runs (155 atoms): 216 to 254 s each on 60 vCPUs (AMD EPYC, Intel Xeon).", "r²SCAN+rVV10 single point of a slab in our DFT code, 4 runs (75 to 80 atoms): 66 to 130 s each on 16 vCPUs (AMD EPYC, Intel Xeon)."]}